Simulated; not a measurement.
{"formula": "CoSn(BO3)2", "space_group": "R-3", "property": "refractive index and optical absorption", "method": {"name": "r²SCAN+U by independent particles, moved to HSE06's gap, without excitons, local fields, phonons or spin–orbit coupling", "program": "dft", "known_error": "We have no test on magnets, and in our tests on 54 other crystals with direct gaps over 1.2 eV, it missed the refractive index measured below the gap by 3% on average."}, "notes": ["In a magnet one shift for all transitions is crude, and those within an ion's own shell, which colour many such crystals, are missing.", "The onsets share the error of HSE06's gap. In our tests on 44 magnetic insulators of 3d metals, HSE06 missed the measured gap, mostly an edge of absorption, by 0.7 eV on average, and was usually too wide.", "Coordinates of k are in the reciprocal axes of the conventional cell.", "The remaining notes are on the crystal's structure and ground state.", "In our tests on oxides, the gap in r²SCAN with a U missed measured ones by 0.5 eV on average, and was about as often too wide as too narrow.", "r²SCAN+U can choose the wrong magnetic order, or give one to a crystal that really has none."], "caution": "Some of these results are doubtful; see the notes after them.", "values": {"refractive_index_at_long_wavelengths": 1.83, "electronic_permittivity": 3.34, "refractive_index_at_589_nm": 1.85, "refractive_index_at_589_nm_by_polarisation": {"across c": 1.88, "along c": 1.79}, "birefringence_at_long_wavelengths": 0.083, "birefringence_at_589_nm": 0.088, "abbe_number": 50, "onset_of_direct_absorption_at_1_per_μm_eV": 4.96, "onset_above_band_gap_eV": 0.49, "onset_of_direct_absorption_at_10_per_μm_eV": 5.85, "direct_absorption_at_589_nm_per_μm": 0, "efficiency_of_an_ideal_solar_cell_0.5_μm_thick_by_direct_absorption_percent": 0.0}, "structure": {"cell": {"a": 4.735, "c": 14.918}, "sites": [["Co", "3a", 0, 0, 0], ["Sn", "3b", 0, 0, 0.5], ["B", "6c", 0, 0, 0.2482], ["O", "18f", 0.0053, 0.2933, 0.2483]], "relaxed_in": "r²SCAN+U (U = 2.3 eV on Co)", "starting_structure": "a calculated one, made by putting other elements into a structure from the Materials Project or the Crystallography Open Database and relaxing it with the learned potential PET-OMat"}, "ground_state": {"method": "r²SCAN+U", "program": "dft", "energy_above_hull_meV_per_atom": 0, "magnetic_order": "ferromagnetic", "kind_of_order_is_decided_in_this_method": false}, "notes_on_the_results": {"notes": ["Every transition is moved up by 0.93 eV, which makes the least direct gap 4.72 eV, as in HSE06. The band gap in HSE06 is 4.47 eV, and without a phonon or the flip of a spin nothing is absorbed between the two.", "The transition across r²SCAN+U's least direct gap, at the zone-boundary point k = (0, 0.5, 1), is forbidden or nearly so: its Kane energy 2|p|²/m is under 0.01 eV. No transition at that point up to 3.0 eV higher has a mean Kane energy of 1 eV.", "Some polarisation reaches 1 per μm at 4.93 eV, but from 5.04 to 5.20 eV none does, and only at 5.55 eV do they all. By axis, it is first reached at 4.93 eV across c and 5.55 eV along c. In between, the strongest absorption falls back to 0.18 per μm, at 5.10 eV.", "Up to 12 eV, the mean ε₂, smoothed, has peaks of 1.8 at 6.6 eV, 2.4 at 8.5 eV and 3.6 at 10.9 eV.", "A weaker band lies below the main absorption, and the onset at 1 per μm may be either's.", "The remaining notes are on the crystal's structure and ground state.", "The magnetic order is undecided, since the lowest states are too close to rank with confidence."]}, "run_times": {"this_property": ["HSE06 single point (10 atoms, 4×4×4 k-mesh, spin-polarised): 13 s on 16 vCPUs (AMD EPYC).", "r²SCAN+U single point with independent-particle optics, 2 runs (10 atoms, 432 k-points, spin-polarised): 56 s (1 k-point for the optics, 21 empty bands) and 12 min (30 empty bands) on 4 vCPUs (AMD EPYC).", "Together these used 54 vCPU-minutes."]}}